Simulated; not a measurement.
{"material": "amorphous SiO₂/largely crystalline HfO₂ with an oxide layer of Na", "family": "dipole layers between amorphous silica and largely crystalline hafnia", "design": {"dopant": "Na", "codopant": null, "share": 50}, "added_cations_1e14_per_cm2": {"Na": 7.26}, "method": "Learned potentials made this structure. NEP89 quenched the two films, and PET-MAD relaxed them, and then, with every mass set to 25 u, melted the middle of the stack at 5000 K, held it at 3200 K for 4.5 ps, cooled it to 1400 K in 9 ps and then to 100 K, and relaxed it. r²SCAN at 500 eV (PAW, Γ point, dipole correction) then relaxed it for up to 12 steps, towards 0.12 eV/Å. Atoms tagged 0 stayed where the potentials put them, and those tagged 2 moved as one body. The undoped stacks' and crystalline oxides' values were calculated beforehand in the DFT code, with the same PAW files. A threshold shift is the vacuum step of a blank, which is the same stack with a layer of HfO₂, less this stack's.", "check_against_measurements": "This method missed its check: for six elements, differences between mean shifts were 0.32 V off, where 0.25 was allowed and predicting no change gives 0.44. That supports a large change's direction, and not its size. The other quantities are unchecked. No measured shift was compared for Na.", "limits": "There is no silicon channel, gate metal or fixed charge, and the layer was put at the interface by hand. The potentials have no explicit long-range electrostatics. PET-MAD's energies favour large dipoles more than r²SCAN's do, so it probably exaggerates differences between layers. The slab's free faces can set its gap. The melt's height is fixed by an assumed volume for each oxide, which the added thickness mostly repeats.", "note": "This is one small glass. Its step scatters from glass to glass by 0.6 to 1.2 V, depending on the layer, so only the mean of many is a prediction. A state's shares are as the DFT code divides it among the atoms, and another division would give other shares.", "zero_of_the_shifts": "The blank only adds HfO₂ to HfO₂, which should shift nothing, yet its vacuum step lies 0.26 ± 0.05 V from that of the stack with no layer, for an unknown cause. So the zero of these shifts is unsure by about that much, and those from the blank were mostly more negative than the measured ones.", "threshold_shift_of_all_cells_V": {"mean": -1.595, "standard_error": 0.097, "cells": 127, "mean_from_the_stack_with_no_layer": -1.33}, "r2SCAN": {"vacuum_step_hafnia_less_silica_eV": 1.878, "slab_gap_eV": 2.106, "highest_filled_state_shares": {"O": 0.93, "Si": 0.0, "Hf": 0.06, "Na": 0.01}, "lowest_empty_state_shares": {"O": 0.64, "Si": 0.29, "Hf": 0.0, "Na": 0.06}, "threshold_shift_V": -3.669, "largest_force_left_eV_per_angstrom": 0.105, "dopants": {"Na": {"effective_coordination_number": 4.1, "oxygen_bond_angstrom": 2.354, "share_of_its_oxygens_on_Si": 0.48, "share_of_its_oxygens_on_Hf": 0.6}}, "Si_O_Si_bridges": 45, "oxygens_on_one_Si": 6, "O_O_bonds": 0}, "structure_from_the_learned_potentials": {"cell_angstrom": [10.5, 10.5, 28.0], "elements": "O O Si O Si O Si O O O O Si O Si O O Si O O O O O O Si O O O O Si O O O Si Si Si O O Si O O Si O Si O O Si Si O O Si O Si Si O Si Si O O O O O O O O O O O Si O O Si Si Hf O O Hf O Hf Hf O O O O O O Hf O Hf O O O O O Hf Hf O Hf Hf O O Hf Hf O O Hf Hf Hf O O Hf O Hf O O O O O O Hf Hf O O O Hf O Hf O O O O O O O O O O O O Hf O O O Hf Hf O Na Na Na O O Na Na Na O Na Na", "tags": "111000110001001010101111110011110111101001001100010100001011100110110101222222112212222211212222122111211211212111222212121211211121111121121121111111111111", "positions_angstrom": [[7.086, 2.524, 10.54], [3.218, 5.589, 9.939], [10.425, 5.073, 11.606], [10.055, 2.446, 8.928], [4.059, 4.326, 5.978], [10.076, 6.903, 7.77], [2.286, 6.606, 10.764], [7.667, 0.344, 12.079], [9.13, 8.247, 5.891], [6.52, 6.773, 7.733], [8.006, 0.011, 5.823], [4.281, 8.688, 10.505], [5.602, 4.932, 5.912], [1.937, 6.441, 5.67], [1.338, 7.398, 9.699], [5.473, 0.71, 6.56], [7.568, 5.376, 12.221], [7.048, 4.171, 7.965], [7.794, 6.992, 12.078], [9.766, 10.467, 7.676], [9.193, 0.398, 10.114], [5.47, 7.928, 9.73], [3.339, 9.563, 9.465], [2.966, 0.649, 9.351], [4.935, 3.735, 9.515], [9.752, 6.163, 10.556], [3.003, 5.303, 5.132], [2.064, 6.485, 7.295], [9.225, 10.462, 11.685], [7.436, 2.674, 13.424], [2.129, 3.432, 9.194], [6.472, 5.124, 13.315], [3.913, 1.186, 6.404], [8.845, 7.514, 10.98], [6.544, 3.81, 9.663], [4.958, 9.674, 11.571], [1.366, 5.83, 11.885], [9.46, 9.825, 6.186], [7.146, 5.004, 10.61], [7.665, 1.368, 8.018], [1.809, 9.397, 5.928], [8.166, 7.871, 9.57], [6.841, 5.403, 6.91], [6.835, 9.361, 7.936], [9.528, 8.813, 11.622], [0.904, 2.612, 9.809], [6.793, 7.977, 8.792], [0.389, 10.054, 5.402], [3.007, 0.001, 5.695], [4.302, 0.637, 11.873], [3.948, 2.685, 5.686], [3.492, 4.299, 9.034], [1.074, 7.456, 8.131], [0.328, 6.162, 5.365], [9.141, 1.09, 8.692], [9.542, 6.713, 6.243], [3.039, 0.414, 12.818], [3.537, 4.511, 7.459], [3.912, 1.345, 10.455], [5.467, 1.54, 12.418], [0.375, 3.568, 11.053], [3.166, 1.264, 7.85], [1.465, 8.93, 7.49], [10.198, 0.648, 12.682], [3.318, 7.685, 11.359], [2.218, 7.992, 5.166], [4.161, 10.263, 15.183], [7.02, 1.855, 12.12], [8.254, 5.712, 6.13], [1.476, 1.095, 9.94], [6.946, 0.243, 7.066], [2.693, 0.035, 14.455], [9.872, 8.817, 22.431], [2.869, 2.319, 20.862], [8.118, 4.723, 22.857], [8.121, 0.909, 21.342], [9.867, 2.322, 20.859], [4.62, 0.909, 21.345], [4.671, 5.266, 17.427], [8.006, 1.043, 19.216], [2.869, 7.567, 20.845], [1.121, 9.961, 22.863], [3.21, 1.615, 17.029], [8.124, 9.966, 22.863], [9.871, 5.04, 21.043], [6.371, 8.818, 22.435], [6.369, 10.294, 21.053], [1.122, 6.155, 21.325], [4.446, 2.529, 14.498], [1.424, 4.427, 15.192], [4.617, 9.965, 22.868], [1.785, 9.253, 14.651], [9.876, 7.568, 20.843], [2.871, 3.573, 22.443], [6.37, 3.576, 22.438], [8.118, 2.28, 22.814], [3.06, 2.508, 18.82], [9.869, 3.574, 22.441], [9.872, 10.294, 21.047], [6.246, 6.46, 17.137], [4.632, 0.095, 17.178], [1.088, 5.28, 16.989], [4.622, 2.278, 22.819], [4.805, 3.787, 18.888], [6.571, 7.618, 18.663], [1.121, 0.908, 21.341], [9.751, 2.328, 18.688], [1.885, 1.434, 14.824], [1.12, 7.519, 22.801], [9.917, 7.49, 18.684], [1.121, 4.717, 22.859], [5.89, 3.765, 14.766], [9.143, 4.82, 12.562], [3.358, 9.338, 17.923], [6.371, 5.041, 21.037], [8.123, 7.525, 22.796], [6.366, 2.32, 20.858], [2.872, 5.038, 21.045], [2.653, 7.724, 18.735], [8.121, 6.158, 21.323], [2.867, 6.558, 17.095], [4.622, 4.722, 22.859], [8.143, 6.407, 19.244], [2.87, 8.816, 22.433], [1.21, 1.572, 19.182], [7.966, 10.397, 17.226], [1.116, 2.274, 22.816], [4.609, 6.661, 19.152], [9.648, 1.064, 17.145], [10.49, 3.822, 17.642], [6.372, 7.571, 20.844], [6.083, 9.268, 17.617], [0.916, 8.764, 18.661], [6.293, 3.841, 16.704], [1.124, 6.194, 19.161], [10.11, 6.628, 16.877], [4.624, 7.524, 22.796], [8.24, 9.973, 15.365], [6.475, 2.569, 18.635], [2.87, 10.292, 21.049], [8.413, 8.754, 18.313], [4.621, 1.154, 19.161], [4.621, 6.157, 21.324], [2.871, 3.102, 15.579], [4.284, 4.872, 15.422], [1.339, 1.988, 12.751], [10.078, 8.909, 14.573], [9.523, 1.415, 14.806], [6.398, 1.258, 17.03], [2.748, 4.028, 17.495], [9.275, 4.791, 8.706], [3.13, 7.455, 15.049], [1.267, 0.03, 17.344], [8.12, 3.551, 18.796], [8.233, 5.126, 17.263], [6.378, 10.245, 14.2]]}, "structure_after_r2SCAN": {"cell_angstrom": [10.5, 10.5, 28.0], "elements": "O O Si O Si O Si O O O O Si O Si O O Si O O O O O O Si O O O O Si O O O Si Si Si O O Si O O Si O Si O O Si Si O O Si O Si Si O Si Si O O O O O O O O O O O Si O O Si Si Hf O O Hf O Hf Hf O O O O O O Hf O Hf O O O O O Hf Hf O Hf Hf O O Hf Hf O O Hf Hf Hf O O Hf O Hf O O O O O O Hf Hf O O O Hf O Hf O O O O O O O O O O O O Hf O O O Hf Hf O Na Na Na O O Na Na Na O Na Na", "tags": "111000110001001010101111110011110111101001001100010100001011100110110101222222112212222211212222122111211211212111222212121211211121111121121121111111111111", "positions_angstrom": [[7.178, 2.549, 10.468], [3.232, 5.629, 9.92], [10.453, 5.17, 11.597], [10.055, 2.446, 8.928], [4.059, 4.326, 5.978], [10.076, 6.903, 7.77], [2.325, 6.652, 10.769], [7.809, 0.423, 12.132], [9.13, 8.247, 5.891], [6.52, 6.773, 7.733], [8.006, 0.011, 5.823], [4.312, 8.731, 10.508], [5.602, 4.932, 5.912], [1.937, 6.441, 5.67], [1.381, 7.431, 9.684], [5.473, 0.71, 6.56], [7.606, 5.46, 12.193], [7.048, 4.171, 7.965], [7.809, 7.077, 12.032], [9.766, 10.467, 7.676], [9.131, 0.328, 10.055], [5.469, 7.936, 9.716], [3.363, 9.589, 9.461], [2.98, 0.672, 9.362], [4.964, 3.789, 9.525], [9.795, 6.264, 10.546], [3.003, 5.303, 5.132], [2.064, 6.485, 7.295], [9.341, 10.542, 11.647], [7.566, 2.835, 13.294], [2.16, 3.432, 9.222], [6.483, 5.233, 13.251], [3.913, 1.186, 6.404], [8.884, 7.608, 10.972], [6.576, 3.839, 9.662], [5.03, 9.732, 11.528], [1.401, 5.89, 11.88], [9.46, 9.825, 6.186], [7.214, 5.045, 10.568], [7.665, 1.368, 8.018], [1.809, 9.397, 5.928], [8.18, 7.914, 9.552], [6.841, 5.403, 6.91], [6.835, 9.361, 7.936], [9.604, 8.89, 11.607], [0.904, 2.626, 9.824], [6.793, 7.977, 8.792], [0.389, 10.054, 5.402], [3.007, 0.001, 5.695], [4.4, 0.713, 11.826], [3.948, 2.685, 5.686], [3.506, 4.317, 9.049], [1.074, 7.456, 8.131], [0.328, 6.162, 5.365], [9.141, 1.09, 8.692], [9.542, 6.713, 6.243], [3.11, 0.536, 12.732], [3.537, 4.511, 7.459], [3.98, 1.388, 10.391], [5.582, 1.619, 12.306], [0.364, 3.678, 10.986], [3.166, 1.264, 7.85], [1.465, 8.93, 7.49], [10.403, 0.91, 12.369], [3.355, 7.73, 11.358], [2.218, 7.992, 5.166], [4.333, 10.368, 15.024], [7.139, 1.922, 12.078], [8.254, 5.712, 6.13], [1.49, 1.11, 9.911], [6.946, 0.243, 7.066], [2.832, 0.201, 14.388], [10.16, 8.963, 22.283], [3.156, 2.466, 20.714], [8.405, 4.87, 22.709], [8.409, 1.056, 21.194], [10.154, 2.468, 20.711], [4.907, 1.056, 21.197], [4.947, 5.407, 17.334], [8.277, 1.184, 19.046], [3.157, 7.714, 20.698], [1.408, 10.108, 22.715], [3.45, 1.741, 16.901], [8.411, 10.112, 22.715], [10.158, 5.186, 20.895], [6.659, 8.965, 22.287], [6.657, 10.441, 20.905], [1.41, 6.302, 21.177], [4.686, 2.586, 14.435], [1.664, 4.554, 15.052], [4.905, 10.111, 22.72], [1.864, 9.477, 14.666], [10.163, 7.714, 20.695], [3.159, 3.719, 22.296], [6.658, 3.722, 22.291], [8.406, 2.426, 22.666], [3.326, 2.645, 18.692], [10.156, 3.72, 22.293], [10.16, 10.44, 20.899], [6.498, 6.63, 16.976], [4.901, 0.26, 17.061], [1.349, 5.438, 16.843], [4.909, 2.424, 22.671], [5.065, 3.912, 18.764], [6.859, 7.768, 18.518], [1.408, 1.055, 21.193], [10.028, 2.48, 18.55], [2.066, 1.615, 14.743], [1.408, 7.666, 22.653], [10.2, 7.653, 18.566], [1.408, 4.864, 22.711], [6.124, 3.811, 14.724], [9.185, 4.948, 12.563], [3.646, 9.376, 17.612], [6.658, 5.187, 20.889], [8.411, 7.672, 22.648], [6.653, 2.467, 20.71], [3.16, 5.184, 20.897], [2.932, 7.853, 18.605], [8.409, 6.305, 21.175], [3.146, 6.665, 16.971], [4.91, 4.868, 22.711], [8.432, 6.56, 19.076], [3.158, 8.963, 22.285], [1.483, 1.724, 19.028], [8.235, 10.554, 17.093], [1.404, 2.421, 22.668], [4.896, 6.801, 19.006], [9.926, 1.217, 17.0], [10.723, 4.017, 17.524], [6.66, 7.717, 20.696], [6.363, 9.437, 17.496], [1.213, 8.915, 18.529], [6.578, 3.991, 16.636], [1.402, 6.347, 18.992], [10.409, 6.842, 16.695], [4.912, 7.671, 22.648], [8.551, 9.991, 15.267], [6.76, 2.714, 18.504], [3.158, 10.439, 20.902], [8.702, 8.903, 18.158], [4.89, 1.261, 18.989], [4.908, 6.303, 21.176], [3.12, 3.26, 15.496], [4.536, 4.925, 15.354], [1.476, 2.312, 12.779], [10.32, 8.533, 15.083], [10.072, 1.181, 14.721], [6.662, 1.41, 16.829], [2.968, 4.165, 17.398], [9.236, 4.83, 8.824], [3.571, 8.12, 15.376], [1.533, 0.187, 17.222], [8.39, 3.692, 18.686], [8.52, 5.257, 17.141], [6.651, 10.083, 14.144]]}, "run_times": ["melt and quench of 2 cells with the learned potential PET-MAD, 64 runs (156 atoms): 2,113 to 5,849 s each on 4 vCPUs (AMD EPYC, Intel Xeon).", "r²SCAN relaxation, 127 runs (156 atoms): 108 to 734 s each on 16 vCPUs (AMD EPYC, Intel Xeon).", "HSE06 single point, 4 runs (156 atoms): 373 to 751 s each on 16 vCPUs (AMD EPYC, Intel Xeon)."]}